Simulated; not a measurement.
{"formula": "YAgSnSe3", "space_group": "Cmcm", "property": "elastic stiffness", "method": {"name": "r²SCAN, from the stresses under small strains with the atoms relaxed, at 0 K", "program": "dft", "known_error": "In our tests of r²SCAN on semiconductors and insulators without moments, the bulk modulus was typically 6% from the measured one (167 crystals), and the shear modulus 4%, mostly too high (57)."}, "notes": ["The values leave out spin–orbit coupling.", "The remaining notes are on the crystal's structure and ground state.", "r²SCAN puts Cu's and Ag's filled d levels too high, so such a compound's gap is typically 0.6 to 1.1 eV too narrow, and can close."], "caution": "Some of these results are doubtful; see the notes after them.", "values": {"bulk_modulus_GPa": null, "shear_modulus_GPa": null, "young_modulus_GPa": null, "poisson_ratio": null, "elastically_stable": null, "elastic_constants_GPa": null, "density_g_per_cm3": 6.13}, "structure": {"cell": {"a": 4.114, "b": 13.544, "c": 10.736}, "sites": [["Ag", "4c", 0, 0.4705, 0.25], ["Y", "4a", 0, 0, 0], ["Sn", "4c", 0, 0.7569, 0.25], ["Se", "4c", 0, 0.0962, 0.25], ["Se", "8f", 0, 0.3569, 0.0562]], "relaxed_in": "r²SCAN", "starting_structure": "a calculated one from the Open Quantum Materials Database"}, "ground_state": {"method": "r²SCAN", "program": "dft", "energy_above_hull_meV_per_atom": 91, "magnetic_order": "none"}, "notes_on_the_results": {"notes": ["A strain of about 1% moves atoms by up to 0.65 Å, and that cell ends about 23 meV per atom below the relaxed crystal. So the crystal is unstable, or only a small barrier keeps it from a lower structure, and there are no reliable elastic constants. Atoms of the site Sn move furthest, one of them roughly along a, under the strain ε₃ = +1%, ε₆ = −1.5% (x along a and y in the plane of a and b).", "A linear fit to the stresses all the same gives, in GPa, C₁₁ = 96.2, C₁₂ = 38.3, C₁₃ = 26.8, C₂₂ = 80.3, C₂₃ = 31.6, C₃₃ = 77.7, C₄₄ = −25.9, C₅₅ = 22.5, C₆₆ = 6.5 (atoms relaxed under strains of about 1%, x along a and y in the plane of a and b). By those the crystal would be mechanically unstable, but such a fit can't show that it is. These numbers may be far off, and don't count as results.", "That fit includes the lower structure's stress, so its numbers aren't this crystal's."]}, "run_times": {"this_property": ["r²SCAN relaxation in a fixed cell for the elastic constants, 6 runs (12 atoms, 80 k-points): from 10 s (4 steps) to 32 s (8 steps) on 16 vCPUs, summing to 2.1 min."]}}